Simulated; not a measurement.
{"step": "SiH2I2* → SiH2I* + I*", "covered_by": "Si*, 3 in the cell, or 2.6 a nm²", "face": "NiSi(111)", "about": "Part of a network of reactions for the thermal atomic layer deposition of NiSi on itself. The slab was cut from the crystal at rev-vdW-DF2's lattice (a = 5.156, b = 3.364, c = 5.600 Å), and is 8.2 Å thick, with its lowest 57% of atoms held and Ni and Si outermost. In rev-vdW-DF2 it had the lowest surface energy, by only 1 to 3%, of 39 endings of 9 low-index faces that aren't polar, each in its smallest cell, at chemical potentials midway between those of the film's equilibria with its two neighbouring solids. In rev-vdW-DF2's tests of this slab with Cl, CO and an adatom, a finer k-mesh than the energies' moved an energy of adsorption by up to 0.01 eV (0.8%), a wider cell (where the site was the same) by 0.009 eV (0.7%), and more held layers by 0.03 eV (2.3%), where the percentages are of those energies' mean size.", "method": "Plane-wave PAW DFT in our DFT code. rev-vdW-DF2 made the structures and vibrations, from starts that learned potentials proposed, and r²SCAN+rVV10, optB88-vdW and RPBE are single points on those structures. optB88-vdW is close kin to rev-vdW-DF2, so their agreement shows little. RPBE has no dispersion, so it binds large fragments too weakly, to the slab and to each other. A star marks what is adsorbed. Energies are electronic, with no zero-point energy unless they say so. PET-MAD ran with D3 dispersion. The slab is Ni42Si48, with its lowest 51 atoms held, in a cell of 1.16 nm² by 27.5 Å, with a dipole correction. Its k-mesh is 2×2 shifted for structures and 3×3 shifted for energies, which are extrapolated from a Gaussian smearing of 0.2 eV. Each energy had a search for lower electronic states. rev-vdW-DF2's also tested for a magnet, and the other methods have spin only where it found one. In a bond or a structure the slab's atoms are marked (s) and the layer's (l), and z is from the slab's highest atom under the layer alone. Atoms count as bonded within 1.22 times the sum of their covalent radii plus 0.1 Å, and hollows of different stacking aren't told apart. Wavenumbers are with the slab held still, so by the reduced mass the stretch of a bond to one of its atoms is too low, by up to about half where that atom is much the lighter. The layer is held still too, so the stretch of a heavy atom's bond to one of its light atoms can be several times too low. The layer serves as the surface. Its atoms stay near their places in the lowest arrangement found in which all touch the slab, and none of the slab's moves by over about 1.8 Å. Each energy is taken against that layer alone. Whatever the equation names is added to the whole layer. Whether such a layer would form, or last at a process's temperature, isn't tested here. Each reactant and product is at its lowest found, in a cell of its own with the whole layer. But SiH2I2* was sought by landing the free molecule, so a lower form may lie behind a barrier. A path may pass through such a form, and the values still count from the given one.", "the_layer_alone_in_rev-vdW-DF2": {"copies_by_their_bonds": {"Si to 2 Ni and 3 Si": 3}}, "search": "The learned potential PET-MAD began 18 scans and 40 guesses with the bonds half made, and refined the lowest. DFT tried 2 of its lowest paths, and a lower one may exist. Moves between sites are taken to be faster than the step.", "known_errors": ["Against 15 barriers of small molecules on Ru, Rh, Ir and NiAl, derived from measurements (three are those of functionals that match molecular beams, one of them RPBE), the mean absolute error was 0.41 eV (46% of the mean size) in rev-vdW-DF2, 0.50 (55%) in r²SCAN+rVV10, 0.35 (39%) in optB88-vdW and 0.16 (18%) in RPBE. On average rev-vdW-DF2 put the 7 from the gas 0.56 eV (77%) too low, the 5 splittings on the surface 0.29 eV (31%) too low and the 3 recombinations 0.28 eV (22%) too high. In rev-vdW-DF2, 29 differences between them of over 0.2 eV (0.87 on average) were 58% off, and 86% had the right sign. So rev-vdW-DF2 missed our pass mark (0.2 eV and 25%, with differences under 50% off and 85% right in sign). RPBE met it. Trends between faces are barely tested. No measured case had a halogen, a precursor or a large ligand, or was on Mo or a silicide.", "That check is of clean faces. Among spectators only two values were checked, water's binding among O on Ru and CO's barrier to burning among O on Rh (with 0.44 of a layer, against the measured 0.5), and the mean absolute error was 0.18 eV (20% of the mean size) in rev-vdW-DF2, 0.33 (37%) in r²SCAN+rVV10, 0.18 (21%) in optB88-vdW and 0.27 (30%) in RPBE. These are too few for a pass.", "A lower arrangement may exist. A fragment that is no step's reactant has seldom had such a start.", "Of 161 random states and tops on covered faces, a search twice as long from another seed found one lower by over 0.1 eV for 29 (18%), by 1.12 eV at most, and only a higher one for 25. It found one for 1 of the 2 that had none.", "In 14 random cases with no spin in the narrower cells, VASP's r²SCAN+rVV10 gave the saddles' heights over their two ends within 0.008 eV of this program's on average (1.0% of their mean size), and 0.04 eV at worst."], "outcome": "The top is a saddle that was converged on DFT's forces, with a negative curvature along its mode. DFT relaxations from its two sides gave the structures before and after it. Those could stop at 0.05 eV/Å, so either may be a shelf and no true minimum.", "top_above_the_reactants_eV": {"covered": {"rev-vdW-DF2": 0.42, "r²SCAN+rVV10": 0.49, "optB88-vdW": 0.46, "RPBE": 0.45, "range": "0.07 eV, 15% of their mean size (0.07 eV without RPBE)"}}, "top_above_the_free_molecule_eV": {"covered": {"rev-vdW-DF2": -0.19, "r²SCAN+rVV10": -0.12, "optB88-vdW": -0.26, "RPBE": 0.73, "range": "0.99 eV, 305% of their mean size (0.14 eV without RPBE)", "signs": "differ, but only by RPBE's"}}, "top_above_the_products_eV": {"covered": {"rev-vdW-DF2": 1.33, "r²SCAN+rVV10": 1.53, "optB88-vdW": 1.34, "RPBE": 1.42, "range": "0.20 eV, 14% of their mean size (0.20 eV without RPBE)"}}, "reaction_energy_eV": {"covered": {"rev-vdW-DF2": -0.91, "r²SCAN+rVV10": -1.04, "optB88-vdW": -0.87, "RPBE": -0.97, "range": "0.17 eV, 18% of their mean size (0.17 eV without RPBE)", "signs": "agree"}, "clean": {"rev-vdW-DF2": -1.49, "r²SCAN+rVV10": -1.64, "optB88-vdW": -1.49, "RPBE": -1.46}}, "rates": {"about": "By transition-state theory, at kT/h over the highest in free energy of the top and the two sides, with no tunnelling, diffusion or count of equivalent paths. Where two fragments meet, a constant is per site, and is to be multiplied by both coverages. The adsorbate's atoms vibrate harmonically on a rigid slab, with imaginary modes and those under 50 cm⁻¹ raised to that, which understates the entropy of what is loosely bound. They leave out the layer's own vibrations and the entropy of its arrangements.", "°C": [200, 300, 400], "forward": {"rev-vdW-DF2_zero_point_change_to_the_top_eV": -0.01, "rev-vdW-DF2_prefactor_over_the_top_at_300_°C_per_s": "1.8e+12", "log10_rate_constant_per_s": {"rev-vdW-DF2": [7.9, 8.7, 9.2], "r²SCAN+rVV10": [7.2, 8.1, 8.7], "optB88-vdW": [7.5, 8.3, 8.9], "RPBE": [7.6, 8.4, 9.0], "range": [0.7, 0.6, 0.5], "range_without_RPBE": [0.7, 0.6, 0.5]}}, "backward": {"rev-vdW-DF2_zero_point_change_to_the_top_eV": -0.01, "rev-vdW-DF2_prefactor_over_the_top_at_300_°C_per_s": "2.5e+12", "log10_rate_constant_per_s": {"rev-vdW-DF2": [-1.7, 0.8, 2.5], "r²SCAN+rVV10": [-3.9, -1.0, 1.0], "optB88-vdW": [-1.8, 0.7, 2.4], "RPBE": [-2.6, 0.0, 1.8], "range": [2.2, 1.8, 1.5], "range_without_RPBE": [2.2, 1.8, 1.5]}}, "from_the_gas": {"about": "Of an ideal gas that is trapped at every collision, and then either leaves or takes this step, on 15 sites a nm².", "collisions_per_site_and_s_at_10_Pa": [4800.0, 4400.0, 4000.0], "log10_chance_per_collision": {"rev-vdW-DF2": [-2.9, -3.1, -3.2], "r²SCAN+rVV10": [-3.7, -3.7, -3.7], "optB88-vdW": [-2.2, -2.5, -2.7], "RPBE": [-12.8, -11.2, -10.1], "range": [10.6, 8.7, 7.4], "range_without_RPBE": [1.5, 1.2, 1.0]}}}, "in_rev-vdW-DF2": {"apart": {"SiH2I2*": "no bond to the slab", "I*": "I to 1 Si", "SiH2I*": "Si to 1 Si"}, "along_the_path": {"before": {"eV_against_the_top_on_the_structures_mesh": -0.38, "parting_Si2–I5_Å": 2.46, "bonded": "no bond to the slab"}, "top": {"eV_against_the_top_on_the_structures_mesh": 0.0, "parting_Si2–I5_Å": 2.59, "bonded": "I to 1 Ni"}, "after": {"eV_against_the_top_on_the_structures_mesh": -1.12, "parting_Si2–I5_Å": 3.71, "bonded": "Si to 1 Si; I to 1 Ni and 1 Si"}}, "at_the_top": {"bonds_to_the_slab_Å": {"I5–Ni(s)": [2.88]}, "own_bonds_Å": {"I1–Si2": 2.48, "Si2–H3": 1.49, "Si2–H4": 1.49, "Si2–I5": 2.59}, "bader_charge_e": -0.04, "bader_charges_e": {"I1": -0.47, "Si2": 2.03, "H3": -0.62, "H4": -0.63, "I5": -0.34}, "work_function_eV": {"the_layer_alone": 4.85, "with_it": 4.79}, "wavenumbers_cm-1": "89i 10 23 32 50 69 85 232 332 430 590 776 886 2111 2137", "structure_Å": "I1 0.00 0.00 3.89; Si2 -2.21 0.83 3.11; H3 -2.15 1.95 2.13; H4 -2.74 1.37 4.40; I5 -4.32 -0.60 2.64; Ni(s) -4.13 -0.60 -0.23"}}, "notes": ["On the clean face's lowest proposed path DFT found no saddle, as it only falls towards the products, so there is no top to compare.", "SiH2I2* is bound differently on the clean face (I to 1 Si), so the two faces' values are of unlike states.", "SiH2I2* is taken as it lands from the gas, with no full bond from its Si to the slab. A form with one may be much lower, and may be the one in which it lands on another face.", "In RPBE the reactant lies above the free molecule at this structure, so barriers and rates from that state mean little there."], "doubts": ["Some of these results are doubtful; see the notes after them."], "notes_on_the_results": {"doubts": ["In rev-vdW-DF2 1 of 3 starts of SiH2I2* on the clean face didn't stay as they were. The lowest of those became SiH2I* + I*, 1.44 eV below the given state, which may be short-lived."]}, "run_times": ["a search for a fragment's layers with the learned potential PET-MAD (111 atoms): 1,681 s on 16 vCPUs (AMD EPYC).", "anneals by molecular dynamics, and relaxations with a learned potential, and not DFT (93 atoms): 109 s on one shared H100.", "relaxations with a learned potential, and not DFT (93 atoms): 1 s on one shared H100.", "rev-vdW-DF2 relaxation of a slab in our DFT code, 2 runs (93 atoms): 56 to 58 s each on 16 vCPUs (AMD EPYC).", "rev-vdW-DF2 single point on a slab in our DFT code, with a search for lower electronic states, 4 runs (93 to 98 atoms): 30 to 418 s each on 16 vCPUs (AMD EPYC).", "a search for a fragment's poses with the learned potential PET-MAD (98 atoms): 536 s on 16 vCPUs (Intel Xeon).", "a search for a step's saddles with the learned potential PET-MAD (98 atoms): 2,716 s on 16 vCPUs (AMD EPYC).", "rev-vdW-DF2 search for a saddle and its ends in our DFT code, with the learned potential PET-MAD choosing the steps (98 atoms): 991 s on 16 vCPUs (AMD EPYC).", "r²SCAN+rVV10 single point on a slab in our DFT code, with a search for lower electronic states, 2 runs (93 to 98 atoms): 434 to 528 s each on 16 vCPUs (Intel Xeon).", "optB88-vdW single point on a slab in our DFT code, with a search for lower electronic states, 2 runs (93 to 98 atoms): 44 to 59 s each on 16 vCPUs (AMD EPYC).", "RPBE single point on a slab in our DFT code, with a search for lower electronic states, 2 runs (93 to 98 atoms): 44 to 95 s each on 16 vCPUs (AMD EPYC, Intel Xeon).", "rev-vdW-DF2 force constants of an adsorbate by finite differences in our DFT code (98 atoms): 470 s on 16 vCPUs (Intel Xeon)."]}